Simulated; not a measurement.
{"formula": "Sb2OSe2", "space_group": "C2/m", "property": "Mössbauer parameters", "of": {"nucleus": "121Sb"}, "method": {"name": "r²SCAN+rVV10", "program": "dft", "known_error": "In our tests its isomer shifts missed 16 measured ones by 0.5 mm/s on average, and its quadrupole couplings missed 83 measured ones of various elements, three of them Sb's, by 10% in the median."}, "notes": ["The parameters are for atoms at rest. Velocities are for the γ ray of 37.13 keV. The coupling is eQVzz, for the ground level's tabulated quadrupole moment Q of −543 mb (Stone, IAEA, INDC(NDS)-0833, 2021). A site's number counts its element's sites in the structure's order.", "The isomer shift is against InSb, from the density at the nucleus by a straight line that is fitted to the measured shifts of 16 sites. In our tests that line put InSb itself at +0.47 mm/s, and not at zero. How well it ranks similar crystals hasn't been tested.", "Spin–orbit coupling is left out, which can move the gradients at and beside Sb. In our tests it moved some heavy elements' by next to nothing, and Bi's in Bi₂Se₃ by over half.", "The remaining notes are on the crystal's structure and ground state.", "Without spin–orbit coupling, a narrow gap in r²SCAN+rVV10 of a compound of Sb, Te, Hg or Tl can be too wide as well as too narrow."], "structure": {"cell": {"a": 11.375, "b": 4.107, "c": 10.526, "beta": 103.52}, "sites": [["Sb", "4i", 0.1144, 0, 0.3786], ["Sb", "4i", 0.2009, 0, 0.8713], ["O", "4i", 0.2586, 0, 0.0677], ["Se", "4i", 0.3462, 0, 0.4129], ["Se", "4i", 0.4131, 0, 0.8119]], "relaxed_in": "r²SCAN+rVV10", "starting_structure": "a guess, made by putting other elements into another crystal's structure, and relaxing or resizing it with learned potentials"}, "values": {"sites": {"Sb1": {"isomer_shift_mm_per_s": -6.08, "quadrupole_coupling_mm_per_s": 8.57, "Vzz_1e21_V_per_m2": -19.5, "asymmetry": 0.02, "Vzz_axis": "towards a neighbouring Se"}, "Sb2": {"isomer_shift_mm_per_s": -4.32, "quadrupole_coupling_mm_per_s": 13.38, "Vzz_1e21_V_per_m2": -30.5, "asymmetry": 0.52, "Vzz_axis": "at 45° to its shortest bond (to O)"}}, "mean_isomer_shift_mm_per_s": -5.2}, "ground_state": {"method": "r²SCAN+rVV10", "program": "dft", "energy_above_hull_meV_per_atom": 6, "magnetic_order": "none"}, "notes_on_the_results": {"notes": ["By Löwdin's projections, Sb1's valence shell holds 1.89 s and 2.49 p electrons, of which the p orbital along the axis of Vzz holds 0.90 electrons, and the two across it 0.79 each on average; Sb2's valence shell holds 1.75 s and 2.08 p electrons, of which the p orbital along the axis of Vzz holds 0.90 electrons, and the two across it 0.59 each on average. These counts move charge from anions to cations, so they compare only between sites with like neighbours, and to about 0.03 electron. In our tests such counts followed large changes of a gradient, but not always those of about 10%. In a few test crystals an s electron was worth about −19 mm/s of shift, and a p electron +1.", "The remaining notes are on the crystal's structure and ground state.", "The crystal's relaxation began in space group P-1 with 20 atoms in the primitive cell, and ended within 0.03 Å of the higher symmetry of space group C2/m."]}, "run_times": {"this_property": ["r²SCAN+rVV10 single point with electric field gradients (10 atoms, 180 k-points): 12 s on 16 vCPUs (Intel Xeon).", "r²SCAN+rVV10 single point (10 atoms, 180 k-points): 13 s on 16 vCPUs (AMD EPYC).", "Together these used 6.7 vCPU-minutes."]}}